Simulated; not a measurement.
{"formula": "Ag3ZnCl6", "space_group": "Cmc2_1", "property": "Bader charges", "method": {"name": "r²SCAN, with Bader's analysis of the density", "program": "our DFT code", "known_error": "In our tests on over 100 crystals, our DFT code's and VASP's mean charges of an element differed by 0.01 e in the median, and by about 0.3 e at most, in perchlorates, where our DFT code's match a calculation with all the electrons."}, "notes": ["Sites are numbered by element in the order of the structure's list, and are given only where an element's atoms differ by 0.05 e or more.", "A Bader charge is not an oxidation state: in a salt it's usually smaller, and in an alloy it also counts how the atoms share the space.", "Our own script averages the atoms' charges, and gives any maximum of the density on a bond between two like atoms of a non-metal or metalloid to those atoms.", "The remaining notes are on the crystal's structure and ground state.", "r²SCAN can choose the wrong magnetic order, or give one to a crystal that really has none."], "caution": "The crystal's structure or ground state is in some doubt; see the notes after the results.", "structure": {"cell": {"a": 10.545, "b": 14.039, "c": 6.344}, "sites": [["Ag", "4a", 0, 0.1207, 0], ["Ag", "8b", 0.1903, 0.4189, 0.0649], ["Zn", "4a", 0, 0.294, 0.6162], ["Cl", "4a", 0, 0.3109, 0.2674], ["Cl", "4a", 0, 0.4385, 0.7841], ["Cl", "8b", 0.1615, 0.2101, 0.7741], ["Cl", "8b", 0.1645, 0.0531, 0.2329]], "relaxed_in": "r²SCAN", "starting_structure": "a calculated one from the Alexandria database"}, "values": {"mean_charges_e": {"Ag": 0.72, "Zn": 1.18, "Cl": -0.56}, "charges_of_unlike_sites_e": {"Ag1": 0.81, "Ag2": 0.68, "Cl1": -0.61, "Cl2": -0.6, "Cl3": -0.56, "Cl4": -0.52}, "mean_basin_volumes_Å3": {"Ag": 19.5, "Zn": 12.8, "Cl": 27.1}}, "ground_state": {"method": "r²SCAN", "program": "our DFT code", "energy_above_hull_meV_per_atom": 40, "magnetic_order": "antiferromagnetic"}, "notes_on_the_results": {"notes": ["The remaining notes are on the crystal's structure and ground state.", "In r²SCAN, a gap as narrow as this crystal's is often half the real one, or less."]}, "run_times": {"this_property": ["Our DFT code, r²SCAN single point with Bader charges (40 atoms, 48 k-points, spin-polarised): 71 s on 16 vCPUs (AMD EPYC)."]}}